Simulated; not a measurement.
{"material": "amorphous SiO₂/largely crystalline HfO₂ with an oxide layer of 75% Ta and 25% Ba", "family": "dipole layers between amorphous silica and largely crystalline hafnia", "design": {"dopant": "Ta", "codopant": "Ba", "share": 25}, "added_cations_1e14_per_cm2": {"Ba": 1.81, "Ta": 5.44}, "method": "Learned potentials made this structure. NEP89 quenched the two films, and PET-MAD relaxed them, and then, with every mass set to 25 u, melted the middle of the stack at 5000 K, held it at 3200 K for 4.5 ps, cooled it to 1400 K in 9 ps and then to 100 K, and relaxed it. r²SCAN at 500 eV (PAW, Γ point, dipole correction) then relaxed it for up to 12 steps, towards 0.12 eV/Å. Atoms tagged 0 stayed where the potentials put them, and those tagged 2 moved as one body. The undoped stacks' and crystalline oxides' values were calculated beforehand in the DFT code, with the same PAW files. A threshold shift is the vacuum step of a blank, which is the same stack with a layer of HfO₂, less this stack's.", "check_against_measurements": "This method missed its check: for six elements, differences between mean shifts were 0.32 V off, where 0.25 was allowed and predicting no change gives 0.44. That supports a large change's direction, and not its size. The other quantities are unchecked. No measured shift was compared for Ba.", "limits": "There is no silicon channel, gate metal or fixed charge, and the layer was put at the interface by hand. The potentials have no explicit long-range electrostatics. PET-MAD's energies favour large dipoles more than r²SCAN's do, so it probably exaggerates differences between layers. The slab's free faces can set its gap. The melt's height is fixed by an assumed volume for each oxide, which the added thickness mostly repeats.", "note": "This is one small glass. Its step scatters from glass to glass by 0.6 to 1.2 V, depending on the layer, so only the mean of many is a prediction. A state's shares are as the DFT code divides it among the atoms, and another division would give other shares.", "zero_of_the_shifts": "The blank only adds HfO₂ to HfO₂, which should shift nothing, yet its vacuum step lies 0.26 ± 0.05 V from that of the stack with no layer, for an unknown cause. So the zero of these shifts is unsure by about that much, and those from the blank were mostly more negative than the measured ones.", "threshold_shift_of_all_cells_V": {"mean": -0.51, "standard_error": 0.082, "cells": 127, "mean_from_the_stack_with_no_layer": -0.246}, "r2SCAN": {"vacuum_step_hafnia_less_silica_eV": -0.733, "slab_gap_eV": 3.379, "highest_filled_state_shares": {"O": 0.96, "Si": 0.0, "Hf": 0.04, "Ta": 0.0, "Ba": 0.0}, "lowest_empty_state_shares": {"O": 0.39, "Si": 0.01, "Hf": 0.09, "Ta": 0.51, "Ba": 0.01}, "threshold_shift_V": -0.151, "largest_force_left_eV_per_angstrom": 0.118, "dopants": {"Ba": {"effective_coordination_number": 7.24, "oxygen_bond_angstrom": 2.778, "share_of_its_oxygens_on_Si": 0.4, "share_of_its_oxygens_on_Hf": 0.4}, "Ta": {"effective_coordination_number": 4.89, "oxygen_bond_angstrom": 1.919, "share_of_its_oxygens_on_Si": 0.26, "share_of_its_oxygens_on_Hf": 0.43}}, "Si_O_Si_bridges": 44, "oxygens_on_one_Si": 8, "O_O_bonds": 0}, "structure_from_the_learned_potentials": {"cell_angstrom": [10.5, 10.5, 30.0], "elements": "O Si O O O O Si O O O Si O O Si O O Si Si Si O O Si O O O Si Si O Si O O O Si O O Si Si O O Si O Si O Si O O O O Si Si O O Si O O Si O O Si O O O O O O O Si O O O Si O O O Hf O O O O O Hf O O Hf O O Hf O O O Hf O O O Hf O O O Hf O Hf O O O O O O O O O O O Hf O O Hf Hf Hf O O Hf O O Hf Hf Hf Hf Hf Hf Hf O O O Hf Hf Hf O O O O O O Hf O Ta O O O O Ta Ta Ta O Ta Ta O O O O O O Ba Ba O O O O O O", "tags": "0100100010110011011101001011001101001001100010000001001000010111011011111122122211121122122121122121112221121222221121222221212221111111211112121111111111111111111111111", "positions_angstrom": [[7.891, 5.193, 6.613], [9.276, 2.995, 9.898], [6.822, 0.282, 8.343], [1.609, 0.13, 8.293], [1.793, 1.547, 10.622], [0.536, 1.276, 6.172], [8.693, 3.921, 7.277], [8.406, 7.182, 8.314], [2.244, 6.964, 10.44], [0.491, 7.145, 8.206], [10.221, 5.956, 13.262], [7.928, 2.074, 10.076], [2.058, 3.404, 5.663], [9.74, 7.282, 9.253], [10.121, 6.121, 10.319], [7.096, 8.899, 10.124], [4.563, 2.6, 8.552], [5.333, 5.77, 11.703], [1.139, 5.715, 10.754], [8.696, 5.438, 13.072], [5.439, 8.671, 8.046], [9.704, 8.655, 11.888], [3.94, 5.146, 5.524], [1.858, 6.798, 5.934], [2.028, 4.768, 9.728], [4.308, 0.776, 6.223], [7.37, 4.589, 13.525], [8.161, 8.524, 12.406], [6.03, 9.64, 9.196], [7.02, 7.79, 6.14], [5.522, 8.994, 12.267], [3.73, 0.681, 12.099], [7.302, 1.797, 8.609], [9.822, 8.585, 10.279], [4.41, 7.724, 5.778], [0.564, 7.515, 6.61], [6.811, 8.29, 11.578], [9.622, 7.086, 5.982], [4.414, 2.258, 5.474], [3.169, 2.034, 11.366], [10.219, 9.982, 12.675], [1.221, 1.483, 9.096], [6.127, 2.892, 8.649], [3.434, 6.524, 6.26], [6.293, 0.916, 12.478], [3.928, 3.719, 7.597], [5.436, 10.142, 5.866], [4.317, 1.161, 7.814], [8.194, 6.815, 6.734], [3.628, 3.622, 6.008], [8.135, 2.38, 7.325], [1.495, 3.467, 15.452], [0.884, 2.815, 6.592], [3.536, 6.479, 7.87], [10.136, 1.704, 9.277], [1.424, 10.497, 6.671], [8.848, 4.271, 8.838], [2.868, 0.084, 5.935], [5.616, 8.594, 6.429], [9.945, 3.537, 11.192], [0.703, 9.109, 6.353], [6.56, 6.745, 11.35], [2.868, 2.97, 12.67], [5.025, 10.398, 10.176], [10.112, 3.799, 6.504], [4.034, 2.599, 10.109], [3.164, 5.981, 9.435], [1.507, 2.741, 8.108], [4.505, 5.576, 10.315], [10.368, 7.542, 12.89], [5.144, 0.012, 11.795], [4.441, 6.501, 12.879], [7.521, 9.532, 17.606], [7.919, 1.456, 18.626], [10.049, 0.485, 22.996], [8.302, 9.869, 22.71], [10.099, 5.842, 20.936], [6.55, 9.547, 24.521], [8.3, 7.146, 22.517], [8.297, 1.896, 22.51], [9.1, 8.187, 17.785], [6.089, 3.015, 20.372], [8.573, 4.029, 19.56], [4.799, 8.4, 24.098], [8.127, 8.114, 19.721], [1.018, 3.923, 19.373], [1.298, 8.402, 24.102], [1.298, 4.623, 22.712], [3.768, 2.142, 16.462], [4.798, 9.87, 22.707], [8.298, 3.147, 24.096], [5.749, 0.572, 15.802], [8.299, 4.621, 22.71], [6.111, 3.437, 17.437], [8.352, 6.006, 19.914], [3.05, 1.854, 24.466], [3.053, 7.106, 24.474], [4.788, 5.563, 18.512], [6.549, 5.734, 23.001], [5.27, 0.666, 18.539], [1.83, 9.777, 19.008], [2.924, 0.446, 20.738], [4.796, 4.622, 22.711], [6.546, 7.106, 24.469], [6.548, 1.855, 24.464], [3.04, 5.604, 20.783], [0.05, 9.415, 18.373], [4.795, 7.147, 22.514], [10.414, 0.491, 15.357], [4.796, 1.896, 22.51], [10.045, 1.853, 24.469], [1.298, 9.871, 22.709], [3.048, 0.485, 22.995], [1.295, 7.149, 22.52], [10.074, 6.558, 18.552], [8.153, 2.365, 20.425], [8.3, 8.399, 24.1], [4.797, 4.696, 20.347], [3.047, 9.548, 24.522], [1.295, 1.898, 22.512], [4.797, 3.147, 24.096], [10.05, 9.546, 24.525], [10.046, 7.104, 24.478], [3.783, 0.128, 15.998], [10.048, 5.737, 23.004], [1.159, 5.877, 19.695], [1.297, 3.149, 24.098], [6.55, 0.484, 22.994], [3.047, 5.737, 23.003], [4.762, 1.458, 20.371], [10.053, 1.572, 20.61], [3.516, 3.019, 20.213], [3.052, 9.339, 17.435], [6.213, 5.371, 16.882], [3.8, 7.347, 18.222], [1.49, 2.281, 20.346], [6.548, 4.295, 24.524], [6.532, 5.683, 20.833], [9.445, 8.257, 15.768], [2.091, 5.867, 17.471], [7.866, 3.017, 13.602], [10.048, 4.294, 24.526], [6.706, 9.446, 19.366], [3.047, 4.295, 24.526], [6.55, 1.65, 17.338], [0.106, 5.648, 14.814], [6.597, 0.448, 20.842], [6.146, 4.559, 12.416], [0.953, 5.337, 12.349], [6.785, 1.556, 14.235], [3.338, 2.803, 14.746], [1.792, 5.357, 15.712], [3.543, 4.904, 15.042], [4.047, 7.216, 14.589], [9.529, 9.674, 14.557], [7.816, 1.97, 15.947], [7.874, 10.41, 14.337], [2.705, 0.992, 14.564], [6.819, 5.144, 14.96], [5.101, 8.348, 19.22], [5.205, 2.63, 14.298], [10.185, 2.281, 17.323], [0.222, 2.191, 12.999], [7.592, 6.288, 17.847], [4.171, 9.032, 14.689], [4.858, 6.934, 16.321], [1.6, 1.229, 18.65], [2.242, 7.128, 14.888], [2.216, 7.761, 19.394]]}, "structure_after_r2SCAN": {"cell_angstrom": [10.5, 10.5, 30.0], "elements": "O Si O O O O Si O O O Si O O Si O O Si Si Si O O Si O O O Si Si O Si O O O Si O O Si Si O O Si O Si O Si O O O O Si Si O O Si O O Si O O Si O O O O O O O Si O O O Si O O O Hf O O O O O Hf O O Hf O O Hf O O O Hf O O O Hf O O O Hf O Hf O O O O O O O O O O O Hf O O Hf Hf Hf O O Hf O O Hf Hf Hf Hf Hf Hf Hf O O O Hf Hf Hf O O O O O O Hf O Ta O O O O Ta Ta Ta O Ta Ta O O O O O O Ba Ba O O O O O O", "tags": "0100100010110011011101001011001101001001100010000001001000010111011011111122122211121122122121122121112221121222221121222221212221111111211112121111111111111111111111111", "positions_angstrom": [[7.891, 5.193, 6.613], [9.286, 2.988, 9.88], [6.822, 0.282, 8.343], [1.609, 0.13, 8.293], [1.786, 1.542, 10.616], [0.536, 1.276, 6.172], [8.693, 3.921, 7.277], [8.406, 7.182, 8.314], [2.254, 6.95, 10.417], [0.491, 7.145, 8.206], [10.222, 5.949, 13.118], [7.939, 2.075, 10.066], [2.058, 3.404, 5.663], [9.74, 7.282, 9.253], [10.134, 6.115, 10.3], [7.144, 9.034, 10.164], [4.563, 2.6, 8.552], [5.367, 5.81, 11.563], [1.155, 5.694, 10.71], [8.699, 5.493, 12.841], [5.439, 8.671, 8.046], [9.769, 8.655, 11.834], [3.94, 5.146, 5.524], [1.858, 6.798, 5.934], [2.04, 4.758, 9.675], [4.308, 0.776, 6.223], [7.398, 4.609, 13.286], [8.236, 8.494, 12.4], [6.03, 9.64, 9.196], [7.02, 7.79, 6.14], [5.579, 9.017, 12.323], [3.687, 0.646, 12.098], [7.302, 1.797, 8.609], [9.83, 8.608, 10.224], [4.41, 7.724, 5.778], [0.564, 7.515, 6.61], [6.865, 8.341, 11.583], [9.622, 7.086, 5.982], [4.414, 2.258, 5.474], [3.168, 2.008, 11.346], [10.276, 9.996, 12.604], [1.221, 1.483, 9.096], [6.127, 2.892, 8.649], [3.434, 6.524, 6.26], [6.25, 0.982, 12.204], [3.928, 3.719, 7.597], [5.436, 10.142, 5.866], [4.317, 1.161, 7.814], [8.194, 6.815, 6.734], [3.628, 3.622, 6.008], [8.135, 2.38, 7.325], [1.5, 3.494, 15.293], [0.884, 2.815, 6.592], [3.536, 6.479, 7.87], [10.132, 1.694, 9.248], [1.424, 10.497, 6.671], [8.848, 4.271, 8.838], [2.868, 0.084, 5.935], [5.616, 8.594, 6.429], [9.993, 3.528, 11.15], [0.703, 9.109, 6.353], [6.564, 6.832, 11.228], [2.877, 2.984, 12.614], [4.894, 10.242, 10.142], [10.112, 3.799, 6.504], [4.045, 2.566, 10.103], [3.163, 5.977, 9.402], [1.507, 2.741, 8.108], [4.535, 5.578, 10.196], [10.481, 7.504, 12.713], [5.091, -0.025, 11.737], [4.466, 6.509, 12.736], [7.372, 9.216, 17.058], [7.468, 1.216, 18.25], [9.763, 0.12, 22.53], [8.015, 9.504, 22.243], [9.805, 5.575, 20.523], [6.263, 9.182, 24.054], [8.014, 6.78, 22.05], [8.01, 1.531, 22.043], [8.95, 7.994, 17.402], [5.779, 2.76, 19.883], [8.275, 3.869, 19.131], [4.512, 8.035, 23.632], [7.93, 8.01, 19.358], [0.819, 3.846, 19.008], [1.012, 8.036, 23.635], [1.011, 4.258, 22.245], [4.056, 2.264, 16.34], [4.512, 9.505, 22.24], [8.012, 2.782, 23.629], [5.647, 0.582, 15.413], [8.013, 4.256, 22.243], [6.066, 3.636, 17.241], [8.081, 5.888, 19.552], [2.763, 1.489, 23.999], [2.767, 6.74, 24.008], [4.543, 5.549, 18.108], [6.262, 5.369, 22.534], [4.907, 0.507, 17.986], [1.544, 9.684, 18.681], [2.634, 0.203, 20.303], [4.51, 4.257, 22.244], [6.259, 6.741, 24.002], [6.261, 1.49, 23.997], [2.816, 5.367, 20.358], [-0.247, 9.282, 18.156], [4.508, 6.782, 22.048], [10.295, 0.596, 15.274], [4.51, 1.531, 22.043], [9.759, 1.488, 24.002], [1.012, 9.506, 22.242], [2.762, 0.12, 22.528], [1.009, 6.784, 22.053], [9.887, 6.379, 18.203], [7.851, 2.205, 20.003], [8.014, 8.034, 23.634], [4.542, 4.474, 19.823], [2.761, 9.182, 24.055], [1.009, 1.533, 22.045], [4.511, 2.782, 23.629], [9.764, 9.181, 24.058], [9.76, 6.739, 24.011], [3.72, 0.17, 15.976], [9.762, 5.372, 22.537], [0.941, 5.808, 19.419], [1.01, 2.784, 23.631], [6.264, 0.118, 22.527], [2.761, 5.372, 22.536], [4.47, 1.196, 19.929], [9.771, 1.505, 20.016], [3.259, 2.788, 19.795], [2.806, 9.22, 17.143], [6.005, 5.461, 16.513], [3.587, 7.357, 17.985], [1.238, 2.167, 19.918], [6.261, 3.93, 24.057], [6.263, 5.406, 20.387], [9.514, 8.228, 15.454], [1.923, 5.878, 17.276], [7.91, 3.048, 13.378], [9.761, 3.929, 24.059], [6.613, 9.38, 18.831], [2.76, 3.93, 24.059], [6.159, 1.811, 16.97], [0.009, 5.601, 14.679], [6.295, 0.233, 20.402], [6.206, 4.568, 12.156], [0.994, 5.278, 12.293], [6.745, 1.614, 13.968], [3.389, 2.899, 14.632], [1.74, 5.382, 15.521], [3.563, 4.904, 14.992], [3.953, 7.425, 14.334], [9.477, 9.766, 14.426], [7.571, 2.114, 15.725], [7.83, 10.499, 14.103], [2.612, 1.14, 14.653], [6.802, 5.192, 14.677], [4.975, 8.324, 18.866], [5.203, 2.748, 14.036], [9.864, 2.505, 17.108], [0.256, 2.241, 13.016], [7.428, 6.248, 17.494], [3.918, 9.231, 14.467], [4.732, 7.117, 16.03], [1.394, 1.144, 18.208], [2.172, 7.093, 14.618], [2.021, 7.718, 19.18]]}, "run_times": ["melt and quench of 2 cells with the learned potential PET-MAD, 64 runs (169 atoms): 2,035 to 5,130 s each on 4 vCPUs (AMD EPYC, Intel Xeon).", "r²SCAN relaxation, 128 runs (169 atoms): 124 to 1,449 s each on 16 vCPUs (AMD EPYC, Intel Xeon).", "HSE06 single point, 4 runs (169 atoms): 440 to 736 s each on 16 vCPUs (AMD EPYC, Intel Xeon)."]}